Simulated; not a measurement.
{"formula": "Na2ZnNiF6", "space_group": "P2_1/c", "property": "Bader charges", "method": {"name": "r²SCAN+U (U = 2.4 eV on Ni), with Bader's analysis of the density", "program": "our DFT code", "known_error": "In our tests on over 100 crystals, our DFT code's and VASP's mean charges of an element differed by 0.01 e in the median, and by about 0.3 e at most, in perchlorates, where our DFT code's match a calculation with all the electrons."}, "notes": ["A Bader charge is not an oxidation state: in a salt it's usually smaller, and in an alloy it also counts how the atoms share the space.", "Our own script averages the atoms' charges, and gives any maximum of the density on a bond between two like atoms of a non-metal or metalloid to those atoms.", "The remaining notes are on the crystal's structure and ground state.", "In our tests on five chlorides and bromides, the gap in r²SCAN with a U was up to 1.5 eV too narrow. We have tested no fluoride, whose gap may be several eV too narrow.", "r²SCAN+U can choose the wrong magnetic order, or give one to a crystal that really has none."], "structure": {"cell": {"a": 5.346, "b": 5.561, "c": 9.355, "beta": 124.76}, "sites": [["Na", "4e", 0.2679, 0.0614, 0.7501], ["Zn", "2a", 0, 0, 0], ["Ni", "2d", 0.5, 0, 0.5], ["F", "4e", 0.1442, 0.0374, 0.2513], ["F", "4e", 0.2524, 0.6989, 0.0555], ["F", "4e", 0.3616, 0.201, 0.056]], "relaxed_in": "r²SCAN+U (U = 2.4 eV on Ni)", "starting_structure": "a calculated one from the Alexandria database"}, "values": {"mean_charges_e": {"Na": 0.91, "Zn": 1.51, "Ni": 1.49, "F": -0.8}, "mean_basin_volumes_Å3": {"Na": 8.0, "Zn": 8.4, "Ni": 8.7, "F": 13.5}}, "ground_state": {"method": "r²SCAN+U", "program": "our DFT code", "energy_above_hull_meV_per_atom": 2, "magnetic_order": "antiferromagnetic"}, "run_times": {"this_property": ["Our DFT code, r²SCAN+U single point with Bader charges (20 atoms, 180 k-points, spin-polarised): 38 s on 16 vCPUs (AMD EPYC)."]}}